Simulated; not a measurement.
{"formula": "Li2GaVO4", "space_group": "P-1", "property": "band gap", "method": {"name": "HSE06, without phonons or spin–orbit coupling", "program": "dft", "known_error": "In our tests on seven magnetic oxides of Ti or V, HSE06's gap was 0.9 to 2.2 eV wider than the measured one."}, "notes": ["Whether the gap is direct is judged in the zone of the magnetic cell, which is twice as large as the crystal's primitive cell and folds its bands.", "Excitations within a partly filled d shell can absorb light far below this gap.", "The remaining notes are on the crystal's structure and ground state.", "r²SCAN+U can choose the wrong magnetic order, or give one to a crystal that really has none."], "structure": {"cell": {"a": 5.075, "b": 5.9, "c": 7.711, "alpha": 79.44, "beta": 71.3, "gamma": 89.74}, "sites": [["Li", "2i", 0.5004, 0.0807, 0.6679], ["Li", "2i", 0.4971, 0.2424, 0.0052], ["Li", "2i", 0.4991, 0.5919, 0.6667], ["Ga", "1a", 0, 0, 0], ["Ga", "2i", -0.003, 0.1619, 0.3334], ["V", "1c", 0, 0.5, 0], ["V", "2i", 0.0009, 0.6628, 0.3342], ["O", "2i", 0.2238, 0.1225, 0.5039], ["O", "2i", 0.2257, 0.9566, 0.1709], ["O", "2i", 0.2248, 0.2895, 0.841], ["O", "2i", 0.228, 0.7989, 0.8361], ["O", "2i", 0.225, 0.4491, 0.1739], ["O", "2i", 0.23, 0.6274, 0.5065]], "relaxed_in": "r²SCAN+U (U = 1 eV on V)", "starting_structure": "a calculated one from the Materials Project"}, "values": {"band_gap_eV": 2.95, "gap_type": "indirect", "least_direct_gap_eV": 3.03, "sizes_of_the_largest_moments_within_atomic_spheres_μB": {"V": 1.54}}, "ground_state": {"method": "r²SCAN+U", "program": "dft", "energy_above_hull_meV_per_atom": 33, "band_gap_eV": 1.45, "magnetic_order": "antiferromagnetic"}, "run_times": {"this_property": ["HSE06 single point with band energies (48 atoms, 18 k-points, bands at 8 k-points, spin-polarised): 6.0 min on 16 vCPUs (Intel Xeon)."]}}